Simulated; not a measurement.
{"formula": "Er2HfS5", "space_group": "Pnma", "property": "point defect", "of": {"defect": "S vacancy", "site": ["S", "8d", 0.0956, 0.036, 0.6598]}, "method": {"name": "HSE06 supercell at one k-point, with the atoms held where r²SCAN left them after a search in PBEsol, and corrected for its size", "program": "VASP 6.6.1, with our DFT code for the band gap and the permittivities, and pydefect 0.10.1 for the correction", "known_error": "Seven anion vacancies' levels were 0.5 eV from measured ones on average."}, "notes": ["The remaining notes are on the crystal's structure and ground state.", "Er is calculated as trivalent, with its 4f electrons held in the core, so their moment and levels are left out. Its PAW file is pslibrary's, regenerated with an added f projector that was set by agreement with VASP.", "The gap in r²SCAN is typically 20 to 30% too narrow, by our tests.", "The ground state's values with spin–orbit coupling are our DFT code's without it, plus the changes that VASP finds in r²SCAN, since our DFT code can't add it with our PAW files that hold 4f electrons in the core."], "caution": "Some of these results are doubtful; see the notes after them.", "values": {"host_band_gap_eV": 2.08, "stable_charges": [2, 1, 0], "further_charges_may_be_stable": true, "transition_levels": [{"charges": "+2/+1", "above_valence_band_eV": 1.72, "below_conduction_band_eV": 0.36}, {"charges": "+1/0", "above_valence_band_eV": null, "below_conduction_band_eV": null}]}, "structure": {"cell": {"a": 11.498, "b": 7.657, "c": 7.207}, "sites": [["Er", "8d", 0.1793, 0.003, 0.0191], ["Hf", "4c", 0.4951, 0.25, 0.0757], ["S", "4c", 0.2078, 0.25, 0.3081], ["S", "4c", 0.3193, 0.25, 0.8299], ["S", "4c", 0.497, 0.25, 0.4485], ["S", "8d", 0.0956, 0.036, 0.6598]], "relaxed_in": "r²SCAN", "starting_structure": "a calculated one from the Materials Project"}, "ground_state": {"method": "r²SCAN", "program": "our DFT code", "energy_above_hull_meV_per_atom": 25, "magnetic_order_without_4f_moments": "none"}, "notes_on_the_results": {"notes": ["Charges from +2 to 0 were calculated, in a supercell of 64 atoms whose images lie 10.5 Å apart. There, at one mean-value k-point, away from Γ, VASP relaxed eight defect structures with PBEsol, and then, with r²SCAN, the best at each charge that the defect held. A relaxation stops, often at its first step in the second functional, once it is predicted to gain under 4 meV more in the first or 8 meV in the second, and that gain is counted. One that runs out of steps may have up to 50 meV left. The size correction (after Kumagai and Oba) uses a static permittivity of 16.8 to 19.1 by axis. Of three sites it is on the one that is lowest at a charge of +2, by 0.21 and 0.31 eV in PBEsol. Its other charges were started only there, and on another site its levels may differ. Of the four sites that S has, only three were calculated.", "VASP then ran HSE06 on three of the defect's structures and on the perfect cell, with the atoms held. Those are the states that were stable in r²SCAN or might become so, and the hybrid hasn't tested any other charge. The valence-band top is the perfect cell's highest level, moved by r²SCAN's step from its k-point to the true top, and the gap of 2.1 eV is HSE06's by our DFT code. These values leave out spin–orbit coupling, which narrows the ground state's gap by 0.05 eV. The 4f electrons of Er are held in the core, so any band edge, level or trapping that they would bring is left out.", "A carrier is widely spread in the hybrid. In so small a cell its exchange with itself and the size correction then make its level too deep, so that isn't settled.", "As the Fermi level rises through the gap, the defect's charge goes from +2 to +1, then 0. (+2/+1) lies 1.72 eV above the valence-band top and 0.36 eV below the conduction-band bottom. (+1/0) isn't settled, and came out 2.03 eV above the valence-band top and 0.05 eV below the conduction-band bottom. No negative state was found to be stable in the gap.", "Counting from the valence-band top, the study from r²SCAN's energies, in the same gap, has (+2/+1) at 1.70 eV; (+1/0) not settled.", "At a charge of +2, its 2 nearest Hf (at first 2.50 to 2.63 Å away) move about 0.2 Å outwards, and its 2 nearest Er (at first 2.78 Å away) move about 0.2 Å outwards. At a charge of +1, with one unpaired electron and 38% of the atoms' spin on one Hf, its 2 nearest Hf (at first 2.50 to 2.63 Å away) move about 0.1 Å outwards, and its 2 nearest Er (at first 2.78 Å away) move about 0.1 Å outwards. At a charge of 0, its 2 nearest Hf (at first 2.50 to 2.63 Å away) move about 0.1 Å outwards, and its 2 nearest Er (at first 2.78 Å away) move about 0.15 Å outwards.", "At a charge of 0 a carrier has a wide orbital, which in so small a cell gains up to 0.10 eV too much by exchange with itself, so it may be bound that much less.", "No run was made at a negative charge, since the search stops where PBEsol shows no level of the defect's own for more electrons, so such a state isn't ruled out."]}, "run_times": {"this_property": ["Our DFT code, r²SCAN single point (32 atoms, 18 k-points): 33 s on 4 vCPUs (Intel Xeon).", "Our DFT code, HSE06 single point (32 atoms, 18 k-points): 3.0 min on 32 vCPUs (Intel Xeon).", "Our DFT code, r²SCAN single point with band energies (32 atoms, 32 k-points, bands at 4 k-points): 16 s on 16 vCPUs (AMD EPYC).", "Our DFT code, r²SCAN DFPT Γ-point phonons, permittivity and Born charges with their ground state (32 atoms, 24 k-points, 144-point k-mesh for the field's response in a reduced basis): 31 min on 16 vCPUs (AMD EPYC).", "pydefect, finite-size charge corrections, 9 runs: 2 to 3 s each on 4 vCPUs (AMD EPYC), summing to 22 s.", "Its runs, timed or not, include those on the perfect crystal, and the semilocal search for the defect's structures."]}}